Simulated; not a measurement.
{"formula": "Sc4GeSe3", "space_group": "I4/mmm", "property": "surface energy and work function", "of": {"face": "(1 0 1)", "termination": "half a plane of ScSe, with ScSe at 1.25 Å and ScGe at 2.45 Å beneath it as cut"}, "method": {"name": "r²SCAN on a slab", "program": "dft", "known_error": "In our r²SCAN tests, work functions were 0.2 eV too low on average and up to 0.7 (37 faces of 16 crystals), and five elements' mean surface energies within 21% of measurement; compounds' are untested."}, "notes": ["The surface stress is rough: in our test on one face of a metal, it went from 0.8 to 1.9 N/m with the mesh and the thickness.", "The cut leaves half of one plane on each side, and a face that ends in a whole plane can have very different values.", "The cut breaks 14.9 Sc–Se (2.73 to 2.86 Å) and 3.0 Sc–Ge (2.73 Å) bonds per nm², for the two new faces together.", "The slab is bare and stoichiometric. A learned potential (PET-OMat) chose its cut and starting positions, from which r²SCAN relaxed it. A reconstruction may have been missed, and no other thickness was tried."], "structure": {"cell": {"a": 5.463, "c": 11.009}, "sites": [["Sc", "4c", 0, 0.5, 0], ["Sc", "4e", 0, 0, 0.2401], ["Ge", "2a", 0, 0, 0], ["Se", "2b", 0, 0, 0.5], ["Se", "4d", 0, 0.5, 0.25]], "relaxed_in": "r²SCAN", "starting_structure": "a calculated one from the Alexandria database", "slab": {"atoms": 48, "thickness_A": 14.7, "surface_cell": {"a": 5.46, "b": 12.29, "gamma": 90.0}}}, "values": {"surface_energy_J_per_m2": 0.89, "work_function_eV": 3.01, "tensile_surface_stress_averaged_over_directions_N_per_m": 1.1, "outer_atoms_move_out_from_slab_middle_A": {"Sc": -0.3, "Se": 0.13}}, "ground_state": {"method": "r²SCAN", "program": "dft", "energy_above_hull_meV_per_atom": 0, "magnetic_order": "none"}, "notes_on_the_results": {"notes": ["Another cut of this face gives 0.88 J/m², as the mean of its two sides."]}, "run_times": {"this_property": ["The learned potential PET-OMat, first guess at the structure, which DFT may not use (8 atoms): 9 s on 4 vCPUs (AMD EPYC).", "The learned potential PET-OMat, screening and relaxations of candidate slabs, 3 runs (at most 112 atoms): from 30 s (1 face) to 76 s (12 faces) on 16 vCPUs, summing to 2.5 min.", "r²SCAN relaxation in a fixed cell, 4 runs (cell with vacuum): from 25 s (24 atoms, 49 k-points, 5 steps) to 51 s (48 atoms, 21 k-points, 4 steps) on 16 vCPUs (AMD EPYC), summing to 2.3 min.", "r²SCAN single point, 6 runs: from 26 s (24 atoms, 100 k-points, cell with vacuum) to 77 s (48 atoms, 50 k-points, cell with vacuum) on 16 vCPUs (AMD EPYC), summing to 4.3 min.", "r²SCAN single point, 2 runs (8 atoms): 49 s (1,200 k-points) and 56 s (1,400 k-points) on 4 vCPUs (AMD EPYC).", "Together these used 2.5 vCPU-hours.", "These runs were for 4 cuts of its faces together."]}}